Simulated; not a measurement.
{"formula": "ScHf4Zr3", "space_group": "Pmm2", "property": "relaxed structure and formation energy", "method": {"name": "r²SCAN", "program": "dft", "known_error": "On alloys and other crystals with few anions or none in our tests, it missed measured formation enthalpies by 0.05 eV per atom and volumes by 1.5% on average. Its competing phases and elements may have used any of our builds. Put on one zero, their energies agreed within 0.13 meV per atom in nine of ten, but about one magnetic run in fifty ended in another state."}, "notes": ["A learned potential took the relaxation's first steps, and DFT finished it. No distortion of lower symmetry was looked for, except any that an order of spins or orbitals brings, so the crystal may be unstable against one.", "The values with spin–orbit coupling rest on a further run, with no atom moved. All the others leave it out.", "The hull is built from a list of measured and predicted phases of these elements, in the same method. Most of those were relaxed by a learned potential and then loosely by DFT, which in a few left the potential's cell as it was.", "In our tests the cohesive energies of 22 transition metals missed by 0.4 eV per atom on average, and a compound carries its elements' errors in proportion.", "The states at the Fermi level are averaged over about 0.1 eV.", "A label such as Hf1 counts that element's sites, in the structure's order.", "The formation energy is relative to hcp Sc (ferromagnetic in r²SCAN, unlike the real metal; the moments lower that metal by about 40 meV per Sc atom), hcp Hf and ω-Zr (lower in r²SCAN than its usual form).", "Our list of phases has no other structure of this formula, so none was compared."], "structure": {"cell": {"a": 3.124, "b": 4.92, "c": 11.782}, "sites": [["Sc", "1a", 0, 0, 0], ["Hf", "1a", 0, 0, 0.2573], ["Hf", "1b", 0, 0.5, 0.6243], ["Hf", "1c", 0.5, 0, 0.7548], ["Hf", "1d", 0.5, 0.5, 0.1215], ["Zr", "1b", 0, 0.5, 0.8744], ["Zr", "1c", 0.5, 0, 0.5029], ["Zr", "1d", 0.5, 0.5, 0.374]], "relaxed_in": "r²SCAN", "before_relaxation": {"source": "a calculated one from the Alexandria database", "space_group": "Pmm2", "cell": {"a": 3.131, "b": 4.916, "c": 11.786}, "sites": [["Sc", "1a", 0, 0, 0], ["Hf", "1a", 0, 0, 0.2568], ["Hf", "1b", 0, 0.5, 0.622], ["Hf", "1c", 0.5, 0, 0.7554], ["Hf", "1d", 0.5, 0.5, 0.1198], ["Zr", "1b", 0, 0.5, 0.8727], ["Zr", "1c", 0.5, 0, 0.5029], ["Zr", "1d", 0.5, 0.5, 0.3722]]}}, "values": {"formation_energy_eV_per_atom": 0.021, "energy_above_hull_meV_per_atom": 40, "cohesive_energy_eV_per_atom": 5.8, "band_gap_eV": 0.0, "states_at_fermi_level_per_eV_per_atom": 0.84, "unenhanced_sommerfeld_coefficient_mJ_per_K2_per_mol_of_atoms": 1.98, "density_g_per_cm3": 9.47, "volume_Å3_per_atom": 22.64, "magnetic_order": "none", "formation_energy_with_spin_orbit_eV_per_atom": 0.018, "band_gap_with_spin_orbit_eV": 0.0, "states_at_fermi_level_with_spin_orbit_per_eV_per_atom": 0.83, "dimensions_of_bonding": 3, "is_polar": true, "nearest_neighbours_Å": {"Sc–Zr": 2.87, "Zr–Zr": 2.89, "Hf–Zr": 2.95, "Sc–Hf": 3.03}, "neighbours": {"Sc": "2 Zr at 2.87 Å, 7 Hf (1 at 3.03, 4 at 3.25 and 2 at 3.28 Å) and 2 Sc at 3.12 Å", "Hf1": "1 Sc at 3.03 Å, 6 Hf (2 at 3.12 and 4 at 3.32 Å) and 6 Zr (4 at 3.22 and 2 at 3.29 Å)", "Hf2": "7 Zr (1 at 2.95, 4 at 3.25 and 2 at 3.34 Å) and 6 Hf (2 at 3.12 and 4 at 3.29 Å)", "Hf3": "5 Zr (1 at 2.97 and 4 at 3.24 Å), 6 Hf (2 at 3.12 and 4 at 3.29 Å) and 2 Sc at 3.28 Å", "Hf4": "3 Zr (1 at 2.97 and 2 at 3.30 Å), 6 Hf (2 at 3.12 and 4 at 3.32 Å) and 4 Sc at 3.25 Å", "Zr1": "2 Sc at 2.87 Å, 7 Hf (1 at 2.95, 4 at 3.24 and 2 at 3.30 Å) and 2 Zr at 3.12 Å", "Zr2 and Zr3": "4 Zr at 2.89 to 3.12 Å and 7 Hf at 2.97 to 3.34 Å"}, "lowest_mixture_of_other_formulas": [{"formula": "HfZr2", "space_group": "P6/mmm", "share_of_atoms": 0.562, "formation_energy_eV_per_atom": -0.03, "structure_is_from": "OQMD"}, {"formula": "ScHf5", "space_group": "P-62m", "share_of_atoms": 0.375, "formation_energy_eV_per_atom": -0.006, "structure_is_from": "the Materials Project"}, {"formula": "Sc", "share_of_atoms": 0.062}], "energy_above_that_mixture_meV_per_atom": 40}, "notes_on_the_results": {"notes": ["No lower state came from starting with parallel or opposed spins."]}, "run_times": {"relaxation_and_ground_state": ["The learned potential PET-MAD, first guess at the structure, which DFT may not use (8 atoms): 17 s on 4 vCPUs (AMD EPYC).", "r²SCAN single point, 17 runs (8 atoms): from 25 s (216 k-points, light settings) to 69 s (462 k-points) on 4 vCPUs (Intel Xeon), summing to 14 min.", "r²SCAN single point, 4 runs (16 atoms, spin-polarised, light settings): from 15 s (80 k-points) to 62 s (108 k-points) on 16 vCPUs, summing to 2.5 min.", "r²SCAN relaxation (8 atoms, 216 k-points, 6 steps): 32 s on 16 vCPUs (Intel Xeon).", "r²SCAN single point with band energies (8 atoms, 264 k-points, bands at 227 k-points): 13 s on 16 vCPUs (AMD EPYC).", "r²SCAN single point with density of states (8 atoms, 120 k-points, 960-point k-mesh for the density of states): 15 s on 16 vCPUs (Intel Xeon).", "r²SCAN+SOC single point with density of states (8 atoms, 120 k-points, 960-point k-mesh for the density of states): 93 s on 16 vCPUs (Intel Xeon).", "Together these used 2.3 vCPU-hours."]}}